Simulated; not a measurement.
{"formula": "CaAu3Ga", "space_group": "Pa-3", "property": "dilute substitutional solute", "of": {"solute": "Mn"}, "method": {"name": "r²SCAN supercell, relaxed in a fixed cell and corrected for its strain", "program": "dft", "known_error": "In pure non-magnetic metals, plain r²SCAN missed 22 measured heats of solution by 0.13 eV on average and up to 0.5, 32 changes of volume by 0.6 Å³ and up to 3.8, with transition metals' the worst, and 18 bindings with a vacancy by 0.07 eV and up to 0.2, and all three heats at saturation were 0.3 to 0.7 eV too high; no compound was checked."}, "notes": ["One atom of Mn took the place of one of Ca or Ga or Au in a supercell of 80 atoms that repeats every 13.0 Å, and the atoms were relaxed in the fixed cell. Each of three unlike sites was calculated.", "The values leave out spin–orbit coupling."], "structure": {"cell": {"a": 9.196}, "sites": [["Ca", "8c", 0.1103, 0.1103, 0.1103], ["Au", "24d", 0.0711, 0.737, 0.1327], ["Ga", "8c", 0.384, 0.384, 0.384]], "relaxed_in": "r²SCAN", "starting_structure": "a measured one from the Crystallography Open Database"}, "values": {"replaces": "Ca", "heat_of_solution_from_its_element_eV": -0.34, "chemical_potential_of_the_replaced_atom_for_that_heat_from_its_element_eV": -2.49, "replaces_at_saturation": "Ga", "heat_of_solution_at_saturation_eV": 0.31, "change_of_volume_Å3_per_solute_atom": -3.9, "solute_moment_μB": 4.5}, "ground_state": {"method": "r²SCAN", "program": "dft", "energy_above_hull_meV_per_atom": 0, "magnetic_order": "none"}, "notes_on_the_results": {"notes": ["Its heat of solution on Ca is −0.34 eV, counted from antiferromagnetic δ-Mn (space group Im-3m, lower in r²SCAN than its usual form), so dissolving it gives off heat. That is for the growth of the host that favours the solute most, with a chemical potential, counted from the element at 0 K, of −2.49 eV for Ca, in equilibrium with solid Ca₂Au₉Ga₃ from Alexandria. The heat would be −0.20 eV on Ga and 0.36 eV on Au, in the growth that favours each. So those differences needn't be site preferences. The Mn prefers the site of Ca to that of Ga by 0.27 eV where the host is grown poorest in Ca, the site of Ga to that of Ca by 0.43 eV where it is poorest in Ga, and the site of Ga to that of Au by 0.40 eV where it is poorest in Au. At saturation the heat on Ga is 0.31 eV, with chemical potentials, counted from the elements at 0 K, of −0.35 eV for Mn and −0.44 eV for Ga, in equilibrium with solid CaAu₂ from the Materials Project and solid MnAu from the Materials Project. The higher the heat at saturation, the less dissolves.", "With the Mn on Ca, relaxing moves the nearest atoms: 12 Au by between 0.20 Å inwards and 0.12 Å outwards; 3 Ga by 0.04 Å inwards; 1 Ca by 0.18 Å inwards. The Mn ends 0.29 Å off the site, and as nearest neighbours has 12 Au at 2.89 to 3.75 Å, 3 Ga at 3.21 Å and 1 Ca at 3.62 Å. By the cell's stress and the host's bulk modulus, each atom of Mn would shrink the crystal by 3.9 Å³, or 20% of a mean atom's volume. The solute is set against the supercell relaxed without it, which lies 0.04 eV above the undistorted crystal. The Mn has a moment of 4.45 μB. A real solute's may fluctuate or be screened, which this calculation can't show, and its size and heat depend on it. The cell has a net moment of 4.61 μB, along the solute's.", "On Ga the Mn would change the volume by +0.4 Å³, ends 0.63 Å off the site, has a moment of 4.21 μB, and has 9 Au at 2.64 to 3.11 Å and 1 Ga at 3.05 Å. On Au it would change the volume by −2.5 Å³, has a moment of 4.20 μB, and has 2 Ga at 2.69 to 2.81 Å, 6 Au at 2.73 to 3.10 Å and 2 Ca at 3.14 Å.", "No site between the atoms was calculated. Each cell was relaxed again after the Mn had been pushed 0.3 Å off its place, so that no symmetry could hold it. That gained no more than 0.02 eV. A lower form may still have been missed. Zero-point motion and the entropy of vibrations are left out."]}, "run_times": {"this_property": ["Choice of a supercell: 1 s on 16 vCPUs (AMD EPYC).", "r²SCAN single point, 11 runs: from 27 s (40 atoms, 250 k-points) to 27 min (80 atoms, 5×5×5 k-mesh) on 16 vCPUs, summing to 64 min.", "r²SCAN single point (80 atoms, 5×5×5 k-mesh, spin-polarised): 27 min on 32 vCPUs (Intel Xeon).", "r²SCAN relaxation in a fixed cell, 12 runs (80 atoms, 2×2×2 k-mesh): from 45 s (6 steps) to 5.5 min (spin-polarised, 5 steps) on 16 vCPUs, summing to 26 min.", "Together these used 39 vCPU-hours.", "Its runs, timed or not, include those on the perfect crystal, but not any shared ones behind its elements' energies and its competing phases."]}}